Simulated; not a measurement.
{"formula": "CaLa2YTe4", "space_group": "P2/m", "property": "relaxed structure and formation energy", "method": {"name": "r²SCAN+rVV10", "program": "dft"}, "notes": ["A learned potential took the relaxation's first steps, and DFT finished it. No distortion of lower symmetry was looked for, except any that an order of spins or orbitals brings, so the crystal may be unstable against one.", "The values with spin–orbit coupling rest on a further run, with no atom moved. All the others leave it out.", "The hull is built from a list of measured and predicted phases of these elements, in the same method. Most of those were relaxed by a learned potential and then loosely by DFT, which in a few left the potential's cell as it was.", "In our tests the cohesive energies of 22 transition metals missed by 0.4 eV per atom on average, and a compound carries its elements' errors in proportion.", "The states at the Fermi level are averaged over about 0.1 eV.", "A label such as La1 counts that element's sites, in the structure's order.", "The formation energy is relative to fcc Ca, double hcp La, hcp Y (ferromagnetic in r²SCAN+rVV10, unlike the real metal; the moments lower that metal by about 40 meV per Y atom) and trigonal Te.", "Our list of phases has no other structure of this formula, so none was compared."], "values": {"formation_energy_eV_per_atom": -1.77, "energy_above_hull_meV_per_atom": 27, "cohesive_energy_eV_per_atom": 4.9, "band_gap_eV": 0.0, "states_at_fermi_level_per_eV_per_atom": 0.53, "unenhanced_sommerfeld_coefficient_mJ_per_K2_per_mol_of_atoms": 1.24, "density_g_per_cm3": 5.97, "volume_Å3_per_atom": 31.87, "magnetic_order": "none", "formation_energy_with_spin_orbit_eV_per_atom": -1.762, "band_gap_with_spin_orbit_eV": 0.0, "states_at_fermi_level_with_spin_orbit_per_eV_per_atom": 0.53, "dimensions_of_bonding": 3, "is_polar": false, "nearest_neighbours_Å": {"Y–Te": 3.09, "Ca–Te": 3.11, "La–Te": 3.23}, "neighbours": {"Ca": "6 Te (2 at 3.11 and 4 at 3.12 Å) [CaTe₆ octahedron]", "La1": "6 Te (2 at 3.24 and 4 at 3.25 Å) [LaTe₆ octahedron, angles 86 to 94°]", "La2": "6 Te at 3.23 Å [LaTe₆ octahedron, angles 87 to 93°]", "Y": "6 Te (2 at 3.09 and 4 at 3.10 Å) [YTe₆ octahedron]", "Te1": "2 Y at 3.10 Å, 1 Ca at 3.11 Å and 3 La (1 at 3.23 and 2 at 3.25 Å)", "Te2": "1 Y at 3.09 Å, 2 Ca at 3.12 Å and 3 La (2 at 3.23 and 1 at 3.24 Å)"}, "lowest_mixture_of_other_formulas": [{"formula": "LaTe", "space_group": "Fm-3m", "share_of_atoms": 0.5, "formation_energy_eV_per_atom": -1.842, "structure_is_from": "the Materials Project"}, {"formula": "CaTe", "space_group": "Fm-3m", "share_of_atoms": 0.25, "formation_energy_eV_per_atom": -1.927, "structure_is_from": "the Materials Project"}, {"formula": "YTe", "space_group": "P6_3/mmc", "share_of_atoms": 0.25, "formation_energy_eV_per_atom": -1.578, "structure_is_by_analogy": true}], "energy_above_that_mixture_meV_per_atom": 27}, "structure": {"cell": {"a": 7.74, "b": 4.45, "c": 7.825, "beta": 108.9}, "sites": [["Ca", "1a", 0, 0, 0], ["La", "1f", 0, 0.5, 0.5], ["La", "1g", 0.5, 0, 0.5], ["Y", "1e", 0.5, 0.5, 0], ["Te", "2m", 0.2566, 0, 0.766], ["Te", "2n", 0.2468, 0.5, 0.2351]], "relaxed_in": "r²SCAN+rVV10", "before_relaxation": {"source": "a calculated one from the Alexandria database", "space_group": "P2/m", "cell": {"a": 7.789, "b": 4.475, "c": 7.846, "beta": 109.05}, "sites": [["Ca", "1a", 0, 0, 0], ["La", "1f", 0, 0.5, 0.5], ["La", "1g", 0.5, 0, 0.5], ["Y", "1e", 0.5, 0.5, 0], ["Te", "2m", 0.2563, 0, 0.7648], ["Te", "2n", 0.2475, 0.5, 0.2367]]}}, "notes_on_the_results": {"notes": ["Through its 6 Te, Ca shares edges with 2 Ca, 6 La and 4 Y, and corners with 6 La. Through its 6 Te, La1 shares edges with 4 Ca, 6 La and 2 Y, and corners with 6 Y. Through its 6 Te, La2 shares edges with 2 Ca, 6 La and 4 Y, and corners with 6 Ca. Through its 6 Te, Y shares edges with 4 Ca, 6 La and 2 Y, and corners with 6 La.", "The YTe in the mixture lies 35 meV per atom below a measured form, which is in space group Fm-3m (COD 9008769).", "No lower state came from starting with parallel or opposed spins."], "on_the_method": {"known_error": "On compounds with a large volume per atom in our tests, it missed measured formation enthalpies by 0.06 eV per atom and volumes by 1.7% on average. Its competing phases and elements may have used any of our builds. Put on one zero, their energies agreed within 0.13 meV per atom in nine of ten, but about one magnetic run in fifty ended in another state."}}, "run_times": {"relaxation_and_ground_state": ["The learned potential PET-MAD, first guess at the structure, which DFT may not use (8 atoms): 13 s on 4 vCPUs (AMD EPYC).", "r²SCAN+rVV10 single point, 4 runs (8 atoms): from 7 s (120 k-points, light settings) to 13 s (128 k-points, light settings) on 4 vCPUs (AMD EPYC), summing to 37 s.", "r²SCAN+rVV10 single point, 9 runs: from 8 s (8 atoms, 120 k-points, spin-polarised, light settings) to 27 s (16 atoms, 60 k-points, spin-polarised, light settings) on 16 vCPUs (AMD EPYC), summing to 2.1 min.", "r²SCAN+rVV10 relaxation (8 atoms, 144 k-points, 5 steps): 12 s on 16 vCPUs (AMD EPYC).", "r²SCAN+rVV10 single point with band energies (8 atoms, 180 k-points, bands at 265 k-points): 15 s on 16 vCPUs (AMD EPYC).", "r²SCAN+rVV10 single point with density of states (8 atoms, 80 k-points, 640-point k-mesh for the density of states): 10 s on 16 vCPUs (AMD EPYC).", "r²SCAN+rVV10+SOC single point with density of states (8 atoms, 80 k-points, 640-point k-mesh for the density of states): 51 s on 16 vCPUs (AMD EPYC).", "Together these used 61 vCPU-minutes."]}}